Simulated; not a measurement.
{"material": "amorphous SiO₂/largely crystalline HfO₂ with an oxide layer of 75% U and 25% Be", "family": "dipole layers between amorphous silica and largely crystalline hafnia", "design": {"dopant": "Be", "codopant": "U", "share": 75}, "added_cations_1e14_per_cm2": {"Be": 1.81, "U": 5.44}, "method": "Learned potentials made this structure. NEP89 quenched the two films, and PET-MAD relaxed them, and then, with every mass set to 25 u, melted the middle of the stack at 5000 K, held it at 3200 K for 4.5 ps, cooled it to 1400 K in 9 ps and then to 100 K, and relaxed it. r²SCAN at 500 eV (PAW, Γ point, dipole correction) then relaxed it for up to 12 steps, towards 0.12 eV/Å. Atoms tagged 0 stayed where the potentials put them, and those tagged 2 moved as one body. The undoped stacks' and crystalline oxides' values were calculated beforehand in the DFT code, with the same PAW files. A threshold shift is the vacuum step of a blank, which is the same stack with a layer of HfO₂, less this stack's.", "check_against_measurements": "This method missed its check: for six elements, differences between mean shifts were 0.32 V off, where 0.25 was allowed and predicting no change gives 0.44. That supports a large change's direction, and not its size. The other quantities are unchecked. No measured shift was compared for Be. No measured shift was compared for U.", "limits": "There is no silicon channel, gate metal or fixed charge, and the layer was put at the interface by hand. The potentials have no explicit long-range electrostatics. PET-MAD's energies favour large dipoles more than r²SCAN's do, so it probably exaggerates differences between layers. The slab's free faces can set its gap. The melt's height is fixed by an assumed volume for each oxide, which the added thickness mostly repeats.", "note": "This is one small glass. Its step scatters from glass to glass by 0.6 to 1.2 V, depending on the layer, so only the mean of many is a prediction. A state's shares are as the DFT code divides it among the atoms, and another division would give other shares.", "zero_of_the_shifts": "The blank only adds HfO₂ to HfO₂, which should shift nothing, yet its vacuum step lies 0.26 ± 0.05 V from that of the stack with no layer, for an unknown cause. So the zero of these shifts is unsure by about that much, and those from the blank were mostly more negative than the measured ones. This layer's mean shift is negative from the blank and positive from the stack with no layer, so the calculation doesn't show which way it moves a threshold.", "threshold_shift_of_all_cells_V": {"mean": -0.044, "standard_error": 0.062, "cells": 123, "mean_from_the_stack_with_no_layer": 0.228}, "r2SCAN": {"vacuum_step_hafnia_less_silica_eV": -1.119, "slab_gap_eV": 1.483, "highest_filled_state_shares": {"O": 0.91, "Si": 0.01, "Hf": 0.03, "U": 0.04, "Be": 0.01}, "lowest_empty_state_shares": {"O": 0.08, "Si": 0.0, "Hf": 0.0, "U": 0.92, "Be": 0.0}, "threshold_shift_V": -0.787, "largest_force_left_eV_per_angstrom": 0.093, "dopants": {"Be": {"effective_coordination_number": 3.02, "oxygen_bond_angstrom": 1.587, "share_of_its_oxygens_on_Si": 0.0, "share_of_its_oxygens_on_Hf": 1.0}, "U": {"effective_coordination_number": 4.69, "oxygen_bond_angstrom": 2.036, "share_of_its_oxygens_on_Si": 0.21, "share_of_its_oxygens_on_Hf": 0.59}}, "Si_O_Si_bridges": 42, "oxygens_on_one_Si": 11, "O_O_bonds": 0}, "structure_from_the_learned_potentials": {"cell_angstrom": [10.5, 10.5, 30.0], "elements": "O O O O O Si O Si O O O O Si O Si O Si O Si O O O O Si O Si Si Si O Si O O O Si O Si Si O Si Si O O Si O O Si O Si O O O O O O O Si Si O O O O Si O O O O O O Si O O Si O Hf O O O O Hf Hf O O Hf O O Hf O O Hf O Hf O O O O O Hf O Hf O O O O O O O Hf O O O Hf Hf Hf O O Hf O Hf Hf O O O Hf Hf Hf O O O O O O Hf Hf Hf O O Hf O O O O O O Hf U Be O U O O O O O O O U O Be O O U O O U U O O O O O O O", "tags": "0001011101010110011000000001011011100000001011011100110001011111101111011222212112112211212122221211222212212112211212122211112221121112111112121111111111111111111111111111", "positions_angstrom": [[1.98, 3.914, 7.967], [7.871, 2.614, 8.084], [5.545, 5.747, 6.589], [3.746, 6.193, 9.903], [4.013, 0.08, 6.008], [1.74, 1.528, 11.959], [5.662, 3.652, 15.961], [0.055, 6.25, 10.748], [9.98, 6.447, 5.207], [3.621, 10.017, 15.553], [4.756, 4.007, 8.356], [7.305, 1.737, 15.12], [0.583, 4.335, 8.696], [6.244, 8.924, 10.66], [2.809, 7.365, 10.625], [0.914, 9.46, 8.946], [7.845, 2.907, 6.47], [8.486, 2.526, 12.832], [2.318, 10.122, 9.479], [8.814, 4.104, 5.948], [8.344, 1.584, 5.634], [6.611, 7.559, 8.266], [1.002, 4.284, 5.553], [5.262, 9.753, 6.625], [1.362, 9.98, 6.432], [8.335, 0.04, 6.156], [10.143, 5.045, 6.047], [0.131, 5.479, 13.811], [5.351, 8.254, 6.001], [7.79, 6.276, 13.648], [7.753, 7.817, 13.269], [2.798, 0.661, 8.26], [8.301, 3.987, 10.252], [9.134, 1.419, 11.866], [0.204, 1.826, 11.708], [9.176, 7.733, 5.845], [5.084, 4.227, 6.787], [10.095, 8.07, 7.142], [2.203, 3.553, 6.379], [0.196, 9.522, 7.497], [6.27, 3.27, 6.219], [4.989, 9.603, 8.212], [4.117, 3.304, 12.294], [9.394, 0.018, 7.412], [8.572, 1.42, 10.332], [4.861, 4.955, 9.739], [2.123, 1.965, 6.074], [2.434, 7.427, 13.805], [8.982, 10.472, 12.532], [4.16, 4.512, 13.444], [6.756, 10.362, 6.496], [8.835, 9.25, 5.228], [1.202, 7.316, 10.347], [2.971, 7.311, 12.251], [10.26, 2.956, 8.869], [2.582, 0.539, 6.661], [6.294, 7.138, 6.718], [3.214, 8.79, 9.909], [7.734, 7.048, 6.037], [2.593, 2.894, 11.941], [7.58, 5.444, 12.264], [7.774, 5.438, 10.672], [3.738, 7.216, 14.816], [1.512, 6.176, 14.32], [2.243, 0.494, 10.82], [10.331, 5.324, 7.65], [4.716, 3.914, 10.939], [0.74, 4.91, 10.153], [8.758, 2.714, 9.404], [6.344, 5.628, 9.904], [3.7, 4.014, 5.97], [5.905, 8.69, 9.209], [1.94, 0.913, 13.467], [1.791, 7.305, 23.266], [5.289, 0.622, 24.793], [0.041, 0.935, 22.967], [5.288, 3.429, 24.731], [9.18, 5.918, 14.417], [8.792, 2.055, 23.26], [7.222, 2.726, 17.119], [2.169, 6.99, 17.296], [1.789, 0.622, 24.788], [3.655, 3.368, 20.665], [5.354, 2.39, 21.244], [5.293, 8.682, 24.739], [5.292, 7.306, 23.27], [0.141, 4.952, 18.977], [1.788, 7.533, 21.073], [3.542, 9.97, 24.365], [8.725, 2.362, 21.044], [0.043, 9.972, 24.363], [3.718, 1.864, 19.278], [3.541, 0.936, 22.973], [8.792, 5.87, 24.79], [5.286, 5.868, 24.793], [7.045, 8.714, 22.788], [9.267, 2.744, 14.655], [0.041, 6.188, 22.971], [8.724, 0.889, 19.468], [5.223, 7.46, 21.227], [1.79, 5.868, 24.786], [3.541, 6.189, 22.97], [1.787, 3.429, 24.726], [7.04, 6.19, 22.978], [6.818, 1.935, 19.215], [3.534, 3.458, 22.776], [0.038, 4.718, 24.355], [5.25, 9.927, 20.683], [0.041, 8.709, 22.785], [4.977, 2.088, 12.868], [0.154, 3.605, 20.573], [3.537, 4.719, 24.357], [5.29, 2.054, 23.264], [1.823, 10.1, 20.7], [2.126, 4.74, 20.409], [7.042, 9.972, 24.369], [5.175, 4.793, 20.282], [1.79, 2.054, 23.257], [7.036, 8.69, 20.642], [1.794, 8.68, 24.734], [8.79, 3.43, 24.729], [0.036, 3.46, 22.772], [1.684, 6.373, 19.312], [5.378, 0.384, 18.812], [10.409, 8.853, 20.668], [8.751, 10.029, 20.99], [7.039, 3.463, 22.778], [7.041, 0.94, 22.979], [8.793, 8.681, 24.742], [7.385, 4.248, 18.607], [8.648, 9.581, 15.588], [7.039, 4.72, 24.362], [6.928, 3.528, 20.541], [3.604, 8.739, 20.671], [8.784, 7.548, 21.101], [8.796, 0.623, 24.79], [7.83, 9.628, 13.875], [1.788, 2.336, 21.102], [5.935, 10.223, 14.069], [0.261, 3.906, 14.042], [3.462, 9.784, 18.789], [3.55, 8.712, 22.783], [0.028, 7.48, 19.212], [8.792, 7.308, 23.271], [4.698, 5.245, 15.246], [5.31, 6.386, 19.994], [1.816, 1.546, 17.326], [1.746, 0.786, 19.035], [5.284, 8.97, 17.311], [10.492, 2.16, 19.256], [1.667, 8.798, 14.117], [10.406, 10.167, 19.044], [6.535, 5.909, 14.589], [9.011, 6.46, 10.243], [1.57, 9.515, 16.895], [8.677, 5.996, 18.99], [8.72, 4.9, 20.675], [9.078, 0.338, 16.262], [8.636, 3.727, 16.196], [3.564, 2.196, 15.243], [1.713, 0.107, 15.315], [3.735, 7.171, 19.283], [5.597, 1.22, 17.013], [3.656, 8.164, 17.093], [5.19, 1.352, 14.887], [4.793, 6.149, 16.92], [6.748, 6.982, 19.449], [8.646, 6.73, 17.372], [8.581, 1.193, 17.442], [0.024, 6.061, 12.314], [10.24, 1.08, 15.346], [7.183, 9.918, 19.028]]}, "structure_after_r2SCAN": {"cell_angstrom": [10.5, 10.5, 30.0], "elements": "O O O O O Si O Si O O O O Si O Si O Si O Si O O O O Si O Si Si Si O Si O O O Si O Si Si O Si Si O O Si O O Si O Si O O O O O O O Si Si O O O O Si O O O O O O Si O O Si O Hf O O O O Hf Hf O O Hf O O Hf O O Hf O Hf O O O O O Hf O Hf O O O O O O O Hf O O O Hf Hf Hf O O Hf O Hf Hf O O O Hf Hf Hf O O O O O O Hf Hf Hf O O Hf O O O O O O Hf U Be O U O O O O O O O U O Be O O U O O U U O O O O O O O", "tags": "0001011101010110011000000001011011100000001011011100110001011111101111011222212112112211212122221211222212212112211212122211112221121112111112121111111111111111111111111111", "positions_angstrom": [[1.98, 3.914, 7.967], [7.871, 2.614, 8.084], [5.545, 5.747, 6.589], [3.712, 6.156, 9.978], [4.013, 0.08, 6.008], [1.728, 1.459, 11.97], [5.577, 3.468, 15.912], [0.044, 6.201, 10.819], [9.98, 6.447, 5.207], [3.672, 9.878, 15.606], [4.756, 4.007, 8.356], [7.258, 1.527, 15.081], [0.583, 4.335, 8.696], [6.2, 8.882, 10.673], [2.794, 7.353, 10.696], [0.914, 9.46, 8.946], [7.845, 2.907, 6.47], [8.558, 2.585, 12.884], [2.326, 10.103, 9.469], [8.814, 4.104, 5.948], [8.344, 1.584, 5.634], [6.611, 7.559, 8.266], [1.002, 4.284, 5.553], [5.262, 9.753, 6.625], [1.362, 9.98, 6.432], [8.335, 0.04, 6.156], [10.143, 5.045, 6.047], [0.146, 5.33, 13.873], [5.351, 8.254, 6.001], [7.79, 6.172, 13.683], [7.882, 7.721, 13.349], [2.798, 0.661, 8.26], [8.313, 4.005, 10.25], [9.139, 1.453, 11.893], [0.211, 1.836, 11.691], [9.176, 7.733, 5.845], [5.084, 4.227, 6.787], [10.095, 8.07, 7.142], [2.203, 3.553, 6.379], [0.196, 9.522, 7.497], [6.27, 3.27, 6.219], [4.989, 9.603, 8.212], [4.161, 3.25, 12.33], [9.394, 0.018, 7.412], [8.554, 1.455, 10.371], [4.837, 4.926, 9.763], [2.123, 1.965, 6.074], [2.432, 7.38, 13.871], [8.94, 10.522, 12.59], [4.136, 4.501, 13.44], [6.756, 10.362, 6.496], [8.835, 9.25, 5.228], [1.163, 7.332, 10.532], [2.986, 7.329, 12.328], [10.26, 2.956, 8.869], [2.582, 0.539, 6.661], [6.294, 7.138, 6.718], [3.188, 8.752, 9.92], [7.734, 7.048, 6.037], [2.643, 2.778, 12.058], [7.495, 5.4, 12.287], [7.746, 5.43, 10.701], [3.738, 7.111, 14.882], [1.474, 6.143, 14.339], [2.254, 0.478, 10.806], [10.331, 5.324, 7.65], [4.697, 3.849, 10.944], [0.78, 4.942, 10.126], [8.755, 2.725, 9.406], [6.315, 5.608, 9.93], [3.7, 4.014, 5.97], [5.905, 8.688, 9.204], [1.804, 0.709, 13.415], [1.727, 7.112, 23.306], [5.225, 0.429, 24.834], [-0.023, 0.742, 23.008], [5.224, 3.236, 24.772], [9.151, 5.68, 14.432], [8.728, 1.862, 23.301], [7.16, 2.6, 17.198], [2.085, 6.919, 17.322], [1.725, 0.429, 24.829], [3.598, 3.195, 20.719], [5.294, 2.202, 21.278], [5.229, 8.489, 24.78], [5.228, 7.113, 23.311], [0.077, 4.794, 19.02], [1.73, 7.326, 21.11], [3.478, 9.778, 24.406], [8.66, 2.15, 21.087], [-0.021, 9.78, 24.404], [3.667, 1.696, 19.316], [3.477, 0.743, 23.014], [8.728, 5.676, 24.831], [5.222, 5.675, 24.834], [6.981, 8.521, 22.829], [9.307, 2.656, 14.718], [-0.023, 5.995, 23.012], [8.669, 0.71, 19.512], [5.155, 7.273, 21.264], [1.726, 5.676, 24.827], [3.477, 5.996, 23.011], [1.723, 3.236, 24.767], [6.976, 5.997, 23.019], [6.764, 1.775, 19.262], [3.47, 3.266, 22.817], [-0.026, 4.525, 24.396], [5.198, 9.749, 20.728], [-0.023, 8.516, 22.826], [5.088, 2.109, 12.966], [0.084, 3.438, 20.613], [3.473, 4.526, 24.398], [5.226, 1.861, 23.305], [1.759, 9.883, 20.722], [2.068, 4.552, 20.427], [6.978, 9.779, 24.41], [5.124, 4.621, 20.337], [1.726, 1.861, 23.298], [6.976, 8.521, 20.688], [1.73, 8.487, 24.775], [8.726, 3.237, 24.77], [-0.028, 3.267, 22.813], [1.627, 6.204, 19.345], [5.334, 0.244, 18.881], [10.372, 8.686, 20.709], [8.697, 9.839, 21.025], [6.975, 3.27, 22.819], [6.977, 0.747, 23.02], [8.729, 8.488, 24.783], [7.324, 4.09, 18.655], [8.596, 9.52, 15.603], [6.975, 4.526, 24.403], [6.88, 3.349, 20.607], [3.541, 8.57, 20.717], [8.726, 7.352, 21.121], [8.732, 0.43, 24.831], [7.809, 9.56, 13.883], [1.736, 2.134, 21.118], [5.864, 10.034, 14.004], [0.372, 3.786, 14.246], [3.441, 9.645, 18.85], [3.486, 8.519, 22.824], [-0.015, 7.326, 19.238], [8.728, 7.115, 23.312], [4.678, 5.157, 15.26], [5.288, 6.2, 20.061], [1.791, 1.552, 17.422], [1.687, 0.647, 19.058], [5.251, 8.78, 17.358], [10.43, 1.999, 19.291], [1.699, 8.738, 14.306], [10.353, 10.015, 19.082], [6.508, 5.836, 14.634], [8.999, 6.462, 10.343], [1.615, 9.569, 17.026], [8.627, 5.853, 19.069], [8.677, 4.676, 20.746], [9.088, 0.233, 16.305], [8.515, 3.589, 16.198], [3.401, 1.842, 15.168], [1.804, 0.133, 15.363], [3.657, 7.027, 19.295], [5.559, 1.101, 17.058], [3.583, 8.076, 17.159], [5.226, 1.188, 14.911], [4.732, 5.946, 16.961], [6.686, 6.82, 19.488], [8.565, 6.538, 17.431], [8.522, 1.077, 17.47], [0.007, 5.767, 12.34], [10.28, 0.999, 15.453], [7.125, 9.758, 19.072]]}, "run_times": ["melt and quench of 2 cells with the learned potential PET-MAD, 64 runs (172 atoms): 2,895 to 4,950 s each on 4 vCPUs (AMD EPYC, Intel Xeon).", "r²SCAN relaxation, 128 runs (172 atoms): 465 to 4,455 s each on 16 vCPUs (AMD EPYC, Intel Xeon).", "HSE06 single point, 4 runs (172 atoms): 569 to 924 s each on 16 vCPUs (AMD EPYC)."]}